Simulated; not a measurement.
{"formula": "AgSnSbS4", "space_group": "Imma", "property": "infrared spectrum", "method": {"name": "r²SCAN, from the harmonic vibrations at Γ and the Born charges", "program": "dft", "known_error": "In our tests of r²SCAN on 200 measured infrared and Raman lines of 41 crystals, half of the frequencies were within 1.6% and nine in ten within 7%, soft ones worst, but no intensity was compared with a measurement."}, "notes": ["By symmetry, the optical modes are 5Ag + 2B1g + 4B2g + 4B3g, seen in Raman spectra alone; 8B1u + 6B2u + 6B3u, seen in infrared spectra alone; and 4Au, seen in neither.", "Only a few kinds of bond are examined in naming a mode's motion, so it may also stretch others.", "The lines are at their harmonic, transverse frequencies. Stability away from Γ wasn't calculated. Intensities are areas, averaged over directions and for a mole of the formula as it's written. A relative one has the largest as 100, and is null where symmetry forbids the line. Brackets give the direction of the field that is absorbed. Only the main shares of the kinetic energy are given.", "The values leave out spin–orbit coupling.", "The remaining notes are on the crystal's structure and ground state.", "r²SCAN puts Cu's and Ag's filled d levels too high, so such a compound's gap is typically 0.6 to 1.1 eV too narrow, and can close."], "caution": "Some of these results are doubtful; see the notes after them.", "structure": {"cell": {"a": 7.741, "b": 7.839, "c": 11.047}, "sites": [["Ag", "4e", 0, 0.25, 0.6237], ["Sn", "4c", 0.25, 0.25, 0.25], ["Sb", "4a", 0, 0, 0], ["S", "8h", 0, 0.0237, 0.2504], ["S", "8i", 0.2458, 0.25, 0.0198]], "relaxed_in": "r²SCAN", "starting_structure": "a calculated one from the Alexandria database"}, "values": {"infrared_active_lines": 20, "strongest_line_cm-1": null}, "ground_state": {"method": "r²SCAN", "program": "dft", "energy_above_hull_meV_per_atom": 45, "magnetic_order": "none"}, "notes_on_the_results": {"notes": ["In r²SCAN the gap is only 0.06 eV, under our limit of 0.1 eV, below which the response to a field may not be converged. So the spectrum's numbers are only as calculated, and none but the number of lines counts as a value.", "The Born charges, as means over directions and each element's atoms, are 1.16 for Ag, 4.18 for Sn, 4.77 for Sb and −2.53 for S. A line's dipole needn't follow from the mean Born charges, since their principal values run from 2.62 to 6.66 for Sn, from 3.15 to 7.91 for Sb and from −3.58 to −1.36 for S."]}, "run_times": {"this_property": ["r²SCAN DFPT Γ-point phonons, permittivity and Born charges with their ground state (14 atoms, 5×5×5 k-mesh, further k-points of its own for the field's response): 2.7 min on 16 vCPUs (Intel Xeon).", "r²SCAN DFPT Γ-point phonons with their ground state (14 atoms, 8×8×8 k-mesh): 4.6 min on 16 vCPUs (Intel Xeon).", "Together these used 1.9 vCPU-hours."]}}